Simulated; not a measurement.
{"formula": "TiNbMo6", "space_group": "Amm2", "property": "Bader charges", "method": {"name": "r²SCAN, with Bader's analysis of the density", "program": "our DFT code", "known_error": "In our tests on over 100 crystals, our DFT code's and VASP's mean charges of an element differed by 0.01 e in the median, and by about 0.3 e at most, in perchlorates, where our DFT code's match a calculation with all the electrons."}, "notes": ["Sites are numbered by element in the order of the structure's list, and are given only where an element's atoms differ by 0.05 e or more.", "A Bader charge is not an oxidation state: in a salt it's usually smaller, and in an alloy it also counts how the atoms share the space.", "Our own script averages the atoms' charges, and gives any maximum of the density on a bond between two like atoms of a non-metal or metalloid to those atoms.", "Electrons between the atoms, as in an electride, count as an atom's unless the density has a maximum there."], "structure": {"cell": {"a": 4.475, "b": 6.335, "c": 8.951}, "sites": [["Ti", "2a", 0, 0, 0], ["Nb", "2b", 0.5, 0, 0.2476], ["Mo", "2a", 0, 0, 0.5001], ["Mo", "2b", 0.5, 0, 0.7524], ["Mo", "4d", 0, 0.247, 0.7504], ["Mo", "4e", 0.5, 0.248, 0.4995]], "relaxed_in": "r²SCAN", "starting_structure": "a calculated one from the Alexandria database"}, "values": {"mean_charges_e": {"Ti": 1.19, "Nb": 0.58, "Mo": -0.3}, "charges_of_unlike_sites_e": {"Mo1": -0.13, "Mo2": -0.13, "Mo3": -0.38, "Mo4": -0.38}, "mean_basin_volumes_Å3": {"Ti": 10.0, "Nb": 14.6, "Mo": 17.1}}, "ground_state": {"method": "r²SCAN", "program": "our DFT code", "energy_above_hull_meV_per_atom": 27, "magnetic_order": "none"}, "run_times": {"this_property": ["Our DFT code, r²SCAN single point with Bader charges (8 atoms, 672 k-points): 37 s on 4 vCPUs (AMD EPYC)."]}}